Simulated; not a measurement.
{"title": "SiH₂* → SiH* + H*, bridging neighbouring atoms of two dimers in one row (Ge and Ge) on Si(001)-2×1, with its top layer of Ge", "sort": "decomposition of an adsorbed fragment", "process": "epitaxy on Si from the vapour, or its doping, pretreatment or contamination", "equation": "SiH₂* → SiH* + H*", "surface": "Si(001)-2×1, with its top layer of Ge: rows of dimers, eight to a cell. It is clean but for the reacting site. The site is neighbouring atoms of two dimers in one row (Ge and Ge), which the group bridges. In the equation, * marks a group on the surface.", "series": [{"series": "decomposition of an adsorbed fragment, as the site changes (reaction: SiH₂* → SiH* + H*; crystal: Si; face: (001)-2×1; cover of the other sites: none; top layers: with its top layer of Ge)", "what_changes": "the site", "here": "bridging neighbouring atoms of two dimers in one row (Ge and Ge)"}, {"series": "decomposition of an adsorbed fragment, as the top layers change (reaction: SiH₂* → SiH* + H*; crystal: Si; face: (001)-2×1; cover of the other sites: none; site: neighbouring atoms of two dimers in one row, bridged)", "what_changes": "the top layers", "here": "with its top layer of Ge, bridging neighbouring atoms of two dimers in one row (Ge and Ge)"}, {"series": "decomposition of an adsorbed fragment, as the reaction changes (crystal: Si; face: (001)-2×1; cover of the other sites: none; top layers: with its top layer of Ge; bridging neighbouring atoms of two dimers in one row (Ge and Ge))", "what_changes": "the reaction", "here": "SiH₂* → SiH* + H*"}], "method": {"slab": "The slab has 7 atomic layers, and was built at the bulk's r²SCAN+rVV10 lattice constants. Its lowest two layers are held, as is the underside's ending of H. The top's reconstruction and cover were chosen, and weren't tested against others. For this record DFT relaxed all but the 64 held atoms of the slab's 147 (Ge₁₆Si₉₇H₃₄), in a periodic cell of 15.37 by 15.37 Å at 90° (2.36 nm²) that is 25 Å high.", "dft": "Plane-wave PAW DFT in our DFT code, with a cutoff of 510 eV (around which the plane waves fade out), the single k-point (0.25, 0.25), Gaussian smearing of 0.02 eV and a dipole correction. Structures were converged on r²SCAN+rVV10's own forces, to 0.03 eV/Å unless a doubt says otherwise, by our optimiser, in which a learned potential only chooses the next point. Each energy is then a single point with a search for lower electronic states, magnetic ones included. The values in HSE06-D3(BJ), rev-vdW-DF2 and RPBE are such single points on r²SCAN+rVV10's structures, and not those methods' own minima or saddles. RPBE has no dispersion term, so can put a state that dispersion binds, as it does a large adsorbed molecule, far too high.", "search": "Paths were searched with the potential PET-MAD (PET-MAD-S 1.6, learned from r²SCAN without spin), with D3(BJ) added. From 4 choices of reacting atoms it relaxed 99 poses with the bonds half made, tried to climb from 5 of them to saddles, and drove the bonds from 10 other starts, and found 14 paths, repeats included. The choices were of these sorts: the group's H moves to a surface Ge atom that is bonded to its site; the group's H moves to a surface Ge atom that is three or more bonds from its site. 4 of the lowest paths were then tried in DFT. The record gives one that runs downhill from the gas if there is one, and otherwise the lowest, preferring those without side reactions. Each saddle has a negative curvature in DFT, and was followed down on both sides. A lower path, or another reaction altogether, may exist.", "zero_point_terms": "They are harmonic, from the vibrations of 8 atoms at and around the reacting bonds, with all the others held. Each is for r²SCAN+rVV10's own states, and needn't suit a method whose value is between others.", "warnings": "The optimiser's points go through the program's interface for dynamics, which can warn of a trajectory's energy whenever the search jumps to an unrelated structure. A real change of electronic state at a given structure shows against its single point, and is then listed as a doubt."}, "known_errors": ["This sort of step missed our check against measurements. Against a barrier that we estimated from the measured lifetime of SiH₃ on Si(001) and an assumed prefactor, with zero-point terms added and the lowest of our mechanisms, r²SCAN+rVV10 was 0.34 eV too low (36% of its size). On the same structures the error was 0.34 eV (37%) in HSE06-D3(BJ), 0.53 eV (56%) in rev-vdW-DF2, 0.40 eV (43%) in RPBE.", "In 94 random steps of this kind, a second search with two to four times the tries found a path more than 0.1 eV lower, or one with no barrier, in 6, where barriers averaged 1.0 eV. Six slower ones hadn't ended, and neither search can find a mechanism that wasn't among its routes.", "On our structures, mostly of non-metals, VASP's single points repeated 133 of r²SCAN+rVV10's barriers to 0.008 eV on average (1% of their mean size), and 159 reaction energies to 0.012 eV (1%). A finer k-mesh moved such values by under 0.01 eV on average (under 1%), and by 0.17 eV at most.", "Energies are electronic ones, extrapolated to no smearing, with no zero-point, thermal or entropy terms and no spin–orbit coupling. They hold for this slab and coverage, and the slab's size wasn't varied for this case."], "reacting_bonds": {"site_and_mechanism": "the group's H moves to a surface Ge atom that is bonded to its site", "bonds_to_form": ["H147–Ge12"], "bonds_to_break": ["Si145–H147"]}, "outcome": "One saddle was found on the path.", "values": [{"quantity": "barrier", "definition": "The energy of the saddle less that of the surface before the step.", "eV": {"r²SCAN+rVV10": 1.21, "HSE06-D3(BJ)": 1.25, "rev-vdW-DF2": 1.15, "RPBE": 1.21}, "agreement": "The slab's 3 methods with dispersion span 0.10 eV, or 8% of r²SCAN+rVV10's value.", "zero_point_term_to_add_eV": {"r²SCAN+rVV10": -0.09}}, {"quantity": "reverse barrier", "definition": "The energy of the saddle less that of the path's end.", "eV": {"r²SCAN+rVV10": 0.82, "HSE06-D3(BJ)": 0.81, "rev-vdW-DF2": 0.77, "RPBE": 0.76}, "agreement": "The slab's 3 methods with dispersion span 0.05 eV, or 6% of r²SCAN+rVV10's value.", "zero_point_term_to_add_eV": {"r²SCAN+rVV10": -0.06}}, {"quantity": "reaction energy", "definition": "The energy of the path's end less that of the surface before the step. It's negative where the step releases energy. The product is the minimum in which this path ends, and may not be the lowest.", "eV": {"r²SCAN+rVV10": 0.4, "HSE06-D3(BJ)": 0.45, "rev-vdW-DF2": 0.39, "RPBE": 0.45}, "agreement": "The slab's 3 methods with dispersion agree on the sign, and span 0.06 eV, or 15% of r²SCAN+rVV10's value. RPBE, without dispersion, has the same sign as r²SCAN+rVV10.", "zero_point_term_to_add_eV": {"r²SCAN+rVV10": -0.03}}, {"quantity": "reaction energy to the lowest product found", "definition": "The same equation's energy, to the lowest product of a separate search over sites and conformers, which a learned potential proposed and DFT relaxed. No path to that product was calculated. This case's series take this value. Its route or site, before it relaxed: the group's H moves to a surface Ge atom that is bonded to its site. In it Ge12 is bonded to H147, Si28, Si24 and Ge11; Si145 is bonded to H146, Ge11, Ge15 and Si27; H147 is bonded to Ge12.", "eV": {"r²SCAN+rVV10": -0.28, "HSE06-D3(BJ)": -0.24, "rev-vdW-DF2": -0.21, "RPBE": -0.14}, "agreement": "The slab's 3 methods with dispersion agree on the sign, and span 0.07 eV, or 25% of r²SCAN+rVV10's value. RPBE, without dispersion, has the same sign as r²SCAN+rVV10."}], "rate_constants": {"about": "log₁₀ of rates in s⁻¹ over one saddle at one site, by harmonic transition-state theory. Each takes its method's energies, and r²SCAN+rVV10's quantum vibrations of the atoms that the zero-point terms cover, with those under 50 cm⁻¹ raised to that. The spread is that of the methods with dispersion. It isn't the whole error, since tunnelling, other paths, anharmonic motion and the other atoms' entropy are left out. None is given where a barrier is too low for the theory, or from a molecule that the method binds by under 3kT. They haven't been checked against measurements, and aren't rates of growth or etching.", "tables": [{"of": "From the surface before the step over the saddle.", "rates": [{"celsius": 400, "log10_per_second": {"r²SCAN+rVV10": 4.5, "HSE06-D3(BJ)": 4.2, "rev-vdW-DF2": 5.0, "RPBE": 4.6}, "spread_in_decades": 0.8}, {"celsius": 600, "log10_per_second": {"r²SCAN+rVV10": 6.5, "HSE06-D3(BJ)": 6.3, "rev-vdW-DF2": 6.9, "RPBE": 6.6}, "spread_in_decades": 0.6}, {"celsius": 800, "log10_per_second": {"r²SCAN+rVV10": 7.8, "HSE06-D3(BJ)": 7.6, "rev-vdW-DF2": 8.1, "RPBE": 7.8}, "spread_in_decades": 0.5}, {"celsius": 1000, "log10_per_second": {"r²SCAN+rVV10": 8.7, "HSE06-D3(BJ)": 8.5, "rev-vdW-DF2": 8.9, "RPBE": 8.7}, "spread_in_decades": 0.4}]}, {"of": "Backwards from the path's end over the saddle.", "rates": [{"celsius": 400, "log10_per_second": {"r²SCAN+rVV10": 7.1, "HSE06-D3(BJ)": 7.2, "rev-vdW-DF2": 7.5, "RPBE": 7.6}, "spread_in_decades": 0.4}, {"celsius": 600, "log10_per_second": {"r²SCAN+rVV10": 8.4, "HSE06-D3(BJ)": 8.5, "rev-vdW-DF2": 8.7, "RPBE": 8.8}, "spread_in_decades": 0.3}, {"celsius": 800, "log10_per_second": {"r²SCAN+rVV10": 9.3, "HSE06-D3(BJ)": 9.3, "rev-vdW-DF2": 9.5, "RPBE": 9.6}, "spread_in_decades": 0.2}, {"celsius": 1000, "log10_per_second": {"r²SCAN+rVV10": 9.9, "HSE06-D3(BJ)": 9.9, "rev-vdW-DF2": 10.1, "RPBE": 10.1}, "spread_in_decades": 0.2}]}]}, "notes": ["The search met a form of the surface 0.09 eV below the one that it began from, and energies count from the lower. A state that doesn't share that form may be too high by about as much."], "states": {"about": "All of these are r²SCAN+rVV10's, unless a key names another method. An atom's number is its place in the cell, and a bonded neighbour is any atom within about 1.3 times the sum of the covalent radii, which at a saddle can be a mere contact. Energies count from the surface before the step, with any arriving gas far away. An imaginary wavenumber is from DFT's curvature along a direction that the optimiser's model gave, so its size is a lower limit. Stiff vibrations are the harmonic ones above 1300 cm⁻¹, of the atoms around the reacting bonds alone. Bader's charges are left out where their basins were doubtful, and on a slab with covalent bonds between like atoms, where their signs can mislead. Löwdin's are on another scale, and are too positive by the electrons that their orbitals miss, as their mean shows. A slab's gap and edges are those of the whole thin slab at its k-points, surface states and underside included, so they aren't the material's own. Those points omit Γ, so they can overstate even the slab's gap, and serve only to compare states. The dipole is the whole cell's, and is positive where its positive end is on top.", "in_order": [{"state": "the surface before the step", "is": "a minimum", "energy_eV": 0.0, "lengths_Å": {"H147–Ge12": 4.81, "Si145–H147": 1.49}, "stiff_vibrations_per_cm": [2142, 2169], "bonded_neighbours_Å": {"Ge12": "Si28 2.35, Si24 2.36, Ge11 2.48", "Si145": "H147 1.49, H146 1.49, Ge15 2.44, Ge11 2.46", "H147": "Si145 1.49"}, "loewdin_charges_e": {"Ge12": 0.19, "Si145": 0.4, "H147": -0.06, "mean of all atoms": 0.04}, "gap_eV": {"r²SCAN+rVV10": 0.78, "HSE06-D3(BJ)": 1.14}, "band_edges_from_the_vacuum_eV": {"r²SCAN+rVV10": {"highest_filled": -5.2, "lowest_empty": -4.42}, "HSE06-D3(BJ)": {"highest_filled": -5.32, "lowest_empty": -4.18}}, "dipole_e_Å": 0.0}, {"state": "the path's start", "is": "a minimum", "energy_eV": 0.0, "lengths_Å": {"H147–Ge12": 4.81, "Si145–H147": 1.49}, "stiff_vibrations_per_cm": [2142, 2169], "bonded_neighbours_Å": {"Ge12": "Si28 2.35, Si24 2.36, Ge11 2.48", "Si145": "H147 1.49, H146 1.49, Ge15 2.44, Ge11 2.46", "H147": "Si145 1.49"}, "loewdin_charges_e": {"Ge12": 0.19, "Si145": 0.4, "H147": -0.06, "mean of all atoms": 0.04}, "gap_eV": {"r²SCAN+rVV10": 0.78, "HSE06-D3(BJ)": 1.14}, "dipole_e_Å": 0.0}, {"state": "the saddle", "is": "a saddle", "energy_eV": 1.21, "lengths_Å": {"H147–Ge12": 1.69, "Si145–H147": 2.02}, "angles_deg": {"Si145–H147–Ge12": 105}, "imaginary_wavenumber_per_cm": 571, "stiff_vibrations_per_cm": [1446, 2089], "bonded_neighbours_Å": {"Ge12": "H147 1.69, Si28 2.38, Si24 2.47, Si145 2.96, Ge11 2.51", "Si145": "H146 1.50, Ge11 2.37, Ge15 2.53, Ge12 2.96", "H147": "Ge12 1.69"}, "loewdin_charges_e": {"Ge12": 0.09, "Si145": 0.44, "H147": -0.05, "mean of all atoms": 0.04}, "gap_eV": {"r²SCAN+rVV10": 0.82, "HSE06-D3(BJ)": 1.22}, "dipole_e_Å": 0.08}, {"state": "the path's end", "is": "a minimum", "energy_eV": 0.4, "lengths_Å": {"H147–Ge12": 1.54, "Si145–H147": 3.82}, "stiff_vibrations_per_cm": [2031, 2059], "bonded_neighbours_Å": {"Ge12": "H147 1.54, Si24 2.38, Si28 2.39, Ge11 2.52", "Si145": "H146 1.51, Ge11 2.42, Ge15 2.44, Si27 2.83", "H147": "Ge12 1.54"}, "loewdin_charges_e": {"Ge12": 0.07, "Si145": 0.23, "H147": -0.01, "mean of all atoms": 0.04}, "gap_eV": {"r²SCAN+rVV10": 0.86, "HSE06-D3(BJ)": 1.25}, "dipole_e_Å": -0.05}]}, "structures": {"about": "Positions in Å of the reacting groups and the atoms that hold them, with the vacuum along +z. The slab is periodic in its plane, so two bonded atoms may be printed a cell apart. The minima and saddles are r²SCAN+rVV10's.", "the path's start": "Ge11 8.29 7.88 15.04; Ge12 10.73 7.74 14.57; Ge15 8.43 11.36 15.03; Si24 11.45 5.62 13.81; Si27 7.84 9.64 13.47; Si28 11.48 9.79 13.73; Si145 7.53 9.66 16.54; H146 6.04 9.56 16.43; H147 7.89 9.57 17.99", "the saddle": "Ge11 8.22 7.77 14.82; Ge12 10.73 7.87 14.81; Ge15 8.67 11.28 15.00; Si24 11.40 5.67 13.90; Si27 7.81 9.65 13.46; Si28 11.44 9.80 13.63; Si145 8.80 9.28 16.55; H146 9.00 9.02 18.02; H147 10.66 8.53 16.37", "the path's end": "Ge11 8.45 7.72 14.94; Ge12 10.97 7.69 14.96; Ge15 8.51 11.51 14.88; Si24 11.43 5.67 13.79; Si27 7.84 9.60 13.56; Si28 11.47 9.73 13.83; Si145 8.09 9.63 16.38; H146 9.49 9.59 16.96; H147 11.36 7.67 16.44"}, "run_times": ["relaxations with the learned potential PET-MAD and D3(BJ) (147 atoms): 40 s on 8 vCPUs (AMD EPYC).", "r²SCAN+rVV10 relaxation in our DFT code, with the learned potential PET-MAD choosing the steps, 8 runs (147 to 149 atoms): 51 to 524 s each on 16 vCPUs (AMD EPYC, Intel Xeon).", "r²SCAN+rVV10 single point in our DFT code, with a search for lower electronic states, 9 runs (147 atoms): 95 to 845 s each on 16 vCPUs (AMD EPYC, Intel Xeon).", "search for the step's paths with the learned potential PET-MAD and D3(BJ) (147 atoms): 482 s on 16 vCPUs (Intel Xeon).", "r²SCAN+rVV10 search for saddles and their ends in our DFT code, with the learned potential PET-MAD choosing the steps (147 atoms): 1,239 s on 16 vCPUs (AMD EPYC).", "rev-vdW-DF2 single point in our DFT code, with a search for lower electronic states, 2 runs (147 atoms): 128 to 167 s each on 16 vCPUs (AMD EPYC, Intel Xeon).", "RPBE single point in our DFT code, with a search for lower electronic states, 2 runs (147 atoms): 90 to 142 s each on 16 vCPUs (AMD EPYC, Intel Xeon).", "HSE06-D3(BJ) single point in our DFT code, with a search for lower electronic states, 2 runs (147 atoms): 719 to 1,809 s each on 16 vCPUs (AMD EPYC, Intel Xeon).", "rev-vdW-DF2 single points on 3 structures in our DFT code, with a search for lower electronic states (147 atoms): 331 s on 16 vCPUs (Intel Xeon).", "RPBE single points on 3 structures in our DFT code, with a search for lower electronic states (147 atoms): 202 s on 16 vCPUs (AMD EPYC).", "HSE06-D3(BJ) single points on 3 structures in our DFT code, with a search for lower electronic states (147 atoms): 71 s on one H200.", "r²SCAN+rVV10 force constants by finite differences in our DFT code, 4 runs (147 atoms): 532 to 2,724 s each on 16 vCPUs (AMD EPYC).", "search for the lowest product with the learned potential PET-MAD and D3(BJ) (147 atoms): 490 s on 16 vCPUs (AMD EPYC)."]}